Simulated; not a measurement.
{"formula": "Fe3Rh2Pt3", "space_group": "Immm", "property": "magnetic ground state among collinear orders", "method": {"name": "r²SCAN", "program": "dft", "known_error": "On metals of V to Ni other than oxides and halides in our tests, it told rightly whether a magnet has a net moment or is an antiferromagnet in 82 of 96, made strong magnets' net moments 14% too large on average, and gave moments to 13 of 22 that have no magnetic order. Its competing phases and elements may have used any of our builds. Put on one zero, their energies agreed within 0.13 meV per atom in nine of ten, but about one magnetic run in fifty ended in another state."}, "notes": ["The moments are spins alone, and a site's is that within a sphere whose radius is about 0.4 of its atom's shortest bond.", "A label such as Fe1 counts that element's sites, in the structure's order.", "The values with spin–orbit coupling rest on a further run, with no atom moved and the spins started along c. All the others leave it out.", "Moments that are too large can reverse the polarisation's sign, as they do in iron.", "r²SCAN puts the magnetic metals Cr, Fe and Co too low in energy beside many of their compounds, so one that has been made can seem unstable, most of all where that element is among its competing phases.", "In our tests r²SCAN made most magnetic metals' net moments too large, a few by over half. A weak moment can be several times too large, and even a large one may not be real."], "caution": "Some of these results are doubtful; see the notes after them.", "structure": {"cell": {"a": 3.704, "b": 3.905, "c": 15.503}, "sites": [["Fe", "2a", 0, 0, 0], ["Fe", "4j", 0.5, 0, 0.3686], ["Rh", "4i", 0, 0, 0.2531], ["Pt", "2c", 0.5, 0.5, 0], ["Pt", "4j", 0.5, 0, 0.1227]], "relaxed_in": "r²SCAN", "starting_structure": "a calculated one from the Alexandria database"}, "values": {"magnetic_order": "ferromagnetic", "kind_of_order_is_decided_in_this_method": true, "net_moment_μB_per_formula_unit": 12.26, "magnetisation_T": 1.27, "site_moments_μB": {"Fe1": 3.4, "Fe2": 3.35, "Rh": 0.69, "Pt1": 0.4, "Pt2": 0.39}, "spin_polarisation_at_fermi_level_percent": -38, "with_spin_orbit": {"sizes_of_spin_moments_μB": {"Fe": 3.36, "Rh": 0.69, "Pt": 0.39}, "net_spin_moment_μB_per_formula_unit": 12.23}, "without_it_on_the_same_k_points": {"sizes_of_spin_moments_μB": {"Fe": 3.37, "Rh": 0.71, "Pt": 0.39}, "net_spin_moment_μB_per_formula_unit": 12.32}, "list_of_orders": [{"order": "parallel spins", "energy_meV_per_magnetic_atom": 0}, {"order": "spins opposed in half of the Fe1–Fe2 pairs at 2.82 Å, none of the Fe1–Fe1 pairs at 3.70 Å, half of the Fe2–Fe2 pairs at 4.56 Å and all of the Fe1–Fe2 pairs at 6.01 Å", "energy_meV_per_magnetic_atom": 30}, {"order": "spins opposed in 1/4 of the Fe1–Fe2 pairs at 2.82 Å, none of the Fe1–Fe1 pairs at 3.70 Å, 1/4 of the Fe2–Fe2 pairs at 4.56 Å and half of the Fe1–Fe2 pairs at 6.01 Å", "energy_meV_per_magnetic_atom": 35}, {"order": "spins opposed in all of the Fe1–Fe2 pairs at 2.82 Å, all of the Fe1–Fe1 pairs at 3.70 Å, half of the Fe2–Fe2 pairs at 4.56 Å and half of the Fe1–Fe2 pairs at 6.01 Å", "energy_meV_per_magnetic_atom": 46}]}, "ground_state": {"method": "r²SCAN", "program": "dft", "energy_above_hull_meV_per_atom": 39}, "notes_on_the_results": {"notes": ["By their coarse meshes of k-points, the list's energies can be several meV off.", "The polarisation is averaged over about 0.1 eV, and is negative since it favours the minority spin.", "This is the lowest state found from 13 collinear starts. The list's distances and energies, per Fe, are from rougher runs with fewer k-points, on the structure relaxed from parallel spins. With the two compared states relaxed and with the full k-points, the best other state lies 24 meV per Fe higher. The list leaves out further states, from +38 up."]}}